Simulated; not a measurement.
{"guest": "F", "face": "IrSi(011)", "about": "F on the face and between the atoms under it. That bears on whether it gathers at the face of a growing film of IrSi, or is buried in it. The face was cut from the crystal with a = 5.56, b = 3.29, c = 6.27 Å, with Si outermost.", "coverage": "4 F atoms in the cell, or 5.1 on each nm². One goes under the face while the others stay on their sites.", "method": "Plane-wave PAW DFT in VASP 6.6.1, with its usual datasets at 450 eV. rev-vdW-DF2 made the structures, from the proposals of the learned potential PET-MAD. RPBE, BEEF-vdW and r²SCAN+rVV10 are single points on those, with all lengths scaled to each one's own lattice. The face is an ideal one, in a small cell with no other defect, and energies are electronic unless they say otherwise. The slab is Ir32Si32, 10.3 Å thick with its lowest 20 atoms held, in a cell of 0.79 nm² by 24.1 Å. Its k-mesh is 3×3 for structures and 4×4 shifted for energies, which are extrapolated from a Gaussian smearing of 0.2 eV, and have a dipole correction. The slab's runs have no spin, and each state was tested for a magnet from one start in rev-vdW-DF2. Against rev-vdW-DF2's, lengths are +0.6% in RPBE, +0.3% in BEEF-vdW, -0.5% in r²SCAN+rVV10. A depth is measured from the surface that a ball of radius 4 Å traces as it rolls over the film's nuclei. An atom is on the face where that is negative, shallow down to 2.15 Å, and deep from there to 4.3 Å.", "search": "PET-MAD relaxed 64 layers on the lone atom's sites, and DFT 1 of them. The layer is the lowest whose atoms all stay apart and on the face. The atom that goes under is PET-MAD's most weakly bound, among those whose removal moves no other by over 0.9 Å, if there are any. PET-MAD relaxed 480 starts of that atom, on the face and under it, and found 84 minima that leave the other atoms on their sites. DFT relaxed the lowest few of each zone, and also started in up to three shallow holes where PET-MAD has no minimum. A zone's state is the lowest that ended there. Any structure in which whole planes of the film had slid was set aside, even if lower, since these values are for the unfaulted film. PET-MAD then tried 96 bands between near minima, and 48 pushes of the atom. A top is the highest saddle that DFT converged on the lowest route that was found between two states, and was followed down on both sides. A route may begin at any site on the face whose depth is less than −0.8 Å, since moves along the face are taken to be easier. A lower state or route may exist, and a hop this near the face needn't have the bulk's barrier. Last, as a test, each buried state with a film atom over 0.6 Å off its clean site was shaken at random, by about 0.08 Å an atom, and relaxed again. One such shake can miss an unstable state.", "known_errors": ["Our check against measurements, mostly quoted ones, had only lone atoms in pure metals, with no halogen and only two on a lattice site. It added the interstitials' zero-point energies. For the deepest H's energy against the enthalpy of solution in the bulk, in 14 cases (H), rev-vdW-DF2 was off by a mean 0.11 eV (24% of their mean size), and by 21% in the changes between them, which met our mark. The first figure is 42% in RPBE, 52% in BEEF-vdW and 23% in r²SCAN+rVV10. For the face's state against the deepest, beside the enthalpy of segregation, in 15 cases (C, S, Si and H), rev-vdW-DF2 was off by a mean 0.29 eV (23% of their mean size), and by 56% in the changes between them, which missed our mark. The first figure is 25% in RPBE, 25% in BEEF-vdW and 30% in r²SCAN+rVV10. Those on a lattice site were off by 0.70 eV (50%) and 0.75 eV (79%), against measurements that we had marked beforehand as weak.", "For the barriers against measured ones, most of which are of diffusion in the bulk and were set beside the inner hop's, in 15 cases (C, H, N and O), rev-vdW-DF2 was off by a mean 0.24 eV (18% of their mean size), and by 34% in the changes between them, which missed our mark. The first figure is 17% in RPBE, 19% in BEEF-vdW and 19% in r²SCAN+rVV10.", "In random samples, the differences between a case's states and tops moved by a mean 0.01 eV (1% of their mean size) and at most 0.10 eV, in 174 cases, with two more k-points each way in rev-vdW-DF2. Lone atoms' formation energies then moved by a mean 0.01 eV (1% of their mean size) and at most 0.14 eV, in 171 cases. The Bader charges' grid wasn't tested.", "Our DFT code, a second code with its own datasets, differed on the energies between states and tops by a mean 0.02 eV (1% of their mean size) and at most 0.14 eV, in 122 cases, and in r²SCAN+rVV10 by a mean 0.02 eV (1% of their mean size) and at most 0.15 eV, in 122 cases. It didn't repeat the formation energies.", "On lattice sites, a larger slab moved those differences in rev-vdW-DF2 by a mean 0.11 eV (13% of their mean size) and at most 0.53 eV, in 18 cases, and the formation energies by a mean 0.09 eV (5% of their mean size) and at most 0.59 eV, in 20 cases.", "Between the atoms, a larger slab moved those differences in rev-vdW-DF2 by a mean 0.08 eV (4% of their mean size) and at most 0.37 eV, in 9 cases, and the formation energies by a mean 0.05 eV (4% of their mean size) and at most 0.20 eV, in 9 cases.", "With three times the starts, on the same potential, 1 of 119 states and 1 of 15 tops were new or over 0.05 eV lower."], "states": {"on the face": {"mean_formation_energy_eV": {"from": "HF less ½ H2, in the gas", "rev-vdW-DF2": -1.57, "RPBE": -1.39, "BEEF-vdW": -1.58, "r²SCAN+rVV10": -1.75, "range": "0.36 eV, 23% of their mean size", "signs": "agree"}, "in_rev-vdW-DF2": {"depth_Å": -1.62, "height_over_the_clean_face's_outermost_atoms_Å": 1.75, "nearest_neighbours_Å": {"Si": [1.62]}, "nearest_other_guest_Å": 3.69, "bader_charge_e": -0.82, "largest_move_of_a_film_atom_Å": 0.21, "strain_energy_of_the_film_without_its_guests_on_the_structures_mesh_eV": 0.72, "wavenumbers_cm-1": "24 104 642", "it_and_its_neighbours_Å": "F 0.00 0.00 1.75; Si -0.15 -0.08 0.14; F 2.15 -3.00 1.75; F 3.43 4.37 1.75; F -3.42 1.38 1.75"}}, "shallow": {"energy_over_that_on_the_face_eV": {"rev-vdW-DF2": 3.69, "RPBE": 3.94, "BEEF-vdW": 3.85, "r²SCAN+rVV10": 3.83, "range": "0.25 eV, 7% of their mean size", "signs": "agree"}, "in_rev-vdW-DF2": {"depth_Å": 1.51, "height_over_the_clean_face's_outermost_atoms_Å": -1.92, "nearest_neighbours_Å": {"Si": [1.83], "Ir": [2.27]}, "nearest_other_guest_Å": 4.49, "bader_charge_e": -0.81, "largest_move_of_a_film_atom_Å": 1.4, "strain_energy_of_the_film_without_its_guests_on_the_structures_mesh_eV": 2.06, "wavenumbers_cm-1": "134 198 366", "it_and_its_neighbours_Å": "F 0.00 0.00 -1.92; Si -0.06 0.37 -0.13; Ir -0.52 -0.80 -3.98; F -4.41 0.23 1.94; F -1.64 -1.44 2.00; F 0.85 -4.15 1.98"}}, "deep": {"energy_over_that_on_the_face_eV": {"rev-vdW-DF2": 4.64, "RPBE": 4.81, "BEEF-vdW": 4.8, "r²SCAN+rVV10": 4.86, "range": "0.22 eV, 5% of their mean size", "signs": "agree"}, "in_rev-vdW-DF2": {"depth_Å": 3.59, "height_over_the_clean_face's_outermost_atoms_Å": -4.41, "nearest_neighbours_Å": {"Si": [1.71]}, "nearest_other_guest_Å": 6.89, "bader_charge_e": -0.85, "largest_move_of_a_film_atom_Å": 0.76, "strain_energy_of_the_film_without_its_guests_on_the_structures_mesh_eV": 2.71, "wavenumbers_cm-1": "235 356 473", "it_and_its_neighbours_Å": "F 0.00 0.00 -4.41; Si 1.20 1.22 -4.44; F 3.16 1.18 2.10; F -2.32 -0.27 2.07; F -0.22 -3.10 2.01"}}}, "barriers": {"rates": "By transition-state theory for one atom, at kT/h over the highest in free energy of the top and the two states, with no tunnelling or count of equivalent paths. Only that atom vibrates, harmonically and as in rev-vdW-DF2, with modes under 50 cm⁻¹ raised to that. At a top it has the two modes across its own motion.", "°C": [200, 300, 400], "from the face to the shallow state": {"route": "PET-MAD's route has 5 saddles, of which DFT tried the highest 3. DFT tried the tops of 3 routes.", "inward": {"barrier_eV": {"rev-vdW-DF2": 5.44, "RPBE": 5.56, "BEEF-vdW": 5.48, "r²SCAN+rVV10": 5.68, "range": "0.24 eV, 4% of their mean size"}, "rev-vdW-DF2_zero_point_change_to_the_top_eV": -0.02, "rev-vdW-DF2_prefactor_at_300_°C_per_s": "1.3e+12", "log10_rate_constant_per_s": {"rev-vdW-DF2": [-45.7, -35.6, -28.5], "RPBE": [-46.9, -36.6, -29.4], "BEEF-vdW": [-46.0, -35.9, -28.7], "r²SCAN+rVV10": [-48.2, -37.7, -30.3], "range": [2.5, 2.1, 1.8]}}, "outward": {"barrier_eV": {"rev-vdW-DF2": 1.75, "RPBE": 1.62, "BEEF-vdW": 1.63, "r²SCAN+rVV10": 1.85, "range": "0.23 eV, 13% of their mean size"}, "rev-vdW-DF2_zero_point_change_to_the_top_eV": -0.01, "rev-vdW-DF2_prefactor_at_300_°C_per_s": "4.0e+12", "log10_rate_constant_per_s": {"rev-vdW-DF2": [-6.0, -2.7, -0.4], "RPBE": [-4.6, -1.6, 0.6], "BEEF-vdW": [-4.6, -1.6, 0.5], "r²SCAN+rVV10": [-7.0, -3.6, -1.1], "range": [2.4, 2.0, 1.7]}}, "top_in_rev-vdW-DF2": {"depth_Å": 1.72, "height_over_the_clean_face's_outermost_atoms_Å": -2.0, "nearest_neighbours_Å": {"Si": [1.96], "Ir": [2.32, 2.33]}, "nearest_other_guest_Å": 5.17, "bader_charge_e": -0.78, "largest_move_of_a_film_atom_Å": 1.71, "strain_energy_of_the_film_without_its_guests_on_the_structures_mesh_eV": 2.88, "wavenumbers_cm-1": "178 318", "it_and_its_neighbours_Å": "F 0.00 0.00 -2.00; Si 0.46 -1.74 -1.20; Ir 0.45 0.53 0.22; Ir 1.64 -0.30 -3.62; F -4.24 -2.35 1.83; F -0.64 -3.75 1.90; F -0.49 3.19 2.04"}, "minima_on_its_two_sides_in_rev-vdW-DF2": {"outer": {"is": "shallow", "depth_Å": 1.6, "eV_against_the_top_on_the_structures_mesh": -1.57}, "inner": {"is": "shallow", "depth_Å": 1.51, "eV_against_the_top_on_the_structures_mesh": -1.72}}}, "from the shallow state to the deep state": {"route": "PET-MAD's route has 3 saddles, of which DFT tried the highest 1. DFT tried the tops of 3 routes.", "inward": {"barrier_eV": {"rev-vdW-DF2": 1.59, "RPBE": 1.49, "BEEF-vdW": 1.6, "r²SCAN+rVV10": 1.75, "range": "0.26 eV, 16% of their mean size"}, "rev-vdW-DF2_zero_point_change_to_the_top_eV": 0.0, "rev-vdW-DF2_prefactor_at_300_°C_per_s": "2.2e+12", "log10_rate_constant_per_s": {"rev-vdW-DF2": [-4.6, -1.7, 0.4], "RPBE": [-3.6, -0.8, 1.1], "BEEF-vdW": [-4.8, -1.8, 0.3], "r²SCAN+rVV10": [-6.3, -3.0, -0.8], "range": [2.7, 2.2, 1.9]}}, "outward": {"barrier_eV": {"rev-vdW-DF2": 0.64, "RPBE": 0.62, "BEEF-vdW": 0.65, "r²SCAN+rVV10": 0.72, "range": "0.10 eV, 15% of their mean size"}, "rev-vdW-DF2_zero_point_change_to_the_top_eV": -0.02, "rev-vdW-DF2_prefactor_at_300_°C_per_s": "6.0e+12", "log10_rate_constant_per_s": {"rev-vdW-DF2": [6.2, 7.3, 8.2], "RPBE": [6.3, 7.5, 8.3], "BEEF-vdW": [6.0, 7.2, 8.1], "r²SCAN+rVV10": [5.3, 6.6, 7.6], "range": [1.0, 0.9, 0.7]}}, "top_in_rev-vdW-DF2": {"depth_Å": 2.56, "height_over_the_clean_face's_outermost_atoms_Å": -2.69, "nearest_neighbours_Å": {"Si": [1.68]}, "nearest_other_guest_Å": 5.25, "bader_charge_e": -0.86, "largest_move_of_a_film_atom_Å": 0.83, "strain_energy_of_the_film_without_its_guests_on_the_structures_mesh_eV": 3.18, "wavenumbers_cm-1": "291 476", "it_and_its_neighbours_Å": "F 0.00 0.00 -2.69; Si -1.09 -1.26 -2.45; F 4.12 2.21 2.03; F -1.88 0.94 2.12; F 0.61 -2.31 2.10"}, "minima_on_its_two_sides_in_rev-vdW-DF2": {"outer": {"is": "deep", "depth_Å": 2.38, "eV_against_the_top_on_the_structures_mesh": -0.14}, "inner": {"is": "deep", "depth_Å": 2.73, "eV_against_the_top_on_the_structures_mesh": -0.34}}}}, "doubts": ["Some of these results are doubtful; see the notes after them."], "notes_on_the_results": {"doubts": ["The shallow state has one of the film's atoms 1.4 Å off its site, so its energy includes that rearrangement.", "The deep state has a whole plane of the film shifted sideways by 0.4 Å, so its energy may depend on the slab's size.", "The top before the shallow state isn't on PET-MAD's lowest route, which gave none in DFT, so it may be too high. The search hadn't ended after 164 DFT calculations.", "The top before the deep state has a whole plane of the film shifted sideways by 0.5 Å, so its energy may depend on the slab's size."]}, "run_times": ["rev-vdW-DF2 single points on a crystal at several volumes in VASP (8 atoms): 931 s on 16 vCPUs (AMD EPYC).", "RPBE single points on a crystal at several volumes in VASP (8 atoms): 225 s on 16 vCPUs (AMD EPYC).", "BEEF-vdW single points on a crystal at several volumes in VASP (8 atoms): 875 s on 16 vCPUs (AMD EPYC).", "r²SCAN+rVV10 single points on a crystal at several volumes in VASP (8 atoms): 589 s on 16 vCPUs (AMD EPYC).", "a search with the learned potential PET-MAD, 9 runs (64 to 68 atoms): 24 to 4,699 s each on 16 vCPUs (AMD EPYC, Intel Xeon).", "rev-vdW-DF2 relaxation of a slab in VASP, with the learned potential PET-MAD choosing the steps, 20 runs (64 to 68 atoms): 376 to 2,855 s each on 16 vCPUs (AMD EPYC, Intel Xeon).", "rev-vdW-DF2 single point on a slab in VASP, with Bader's charges by critic2, 8 runs (64 to 68 atoms): 368 to 707 s each on 16 vCPUs (AMD EPYC).", "RPBE, BEEF-vdW and r²SCAN+rVV10 single points on a slab in VASP, 6 runs (64 to 68 atoms): 1,729 to 5,450 s each on 16 vCPUs (AMD EPYC, Intel Xeon).", "rev-vdW-DF2 test for spin in VASP (64 atoms): 1,241 s on 16 vCPUs (AMD EPYC).", "rev-vdW-DF2 test for spin, force constants of a guest, and single point without it in VASP, 5 runs (68 atoms): 1,885 to 2,628 s each on 16 vCPUs (AMD EPYC).", "rev-vdW-DF2 search for a saddle in VASP, with the learned potential PET-MAD choosing the steps, 16 runs (68 atoms): 748 to 2,858 s each on 16 vCPUs (AMD EPYC, Intel Xeon).", "rev-vdW-DF2 band between two minima in VASP, with the learned potential PET-MAD choosing the steps, 3 runs (68 atoms): 1,585 to 28,975 s each on 32 vCPUs (AMD EPYC, Intel Xeon).", "rev-vdW-DF2 relaxations from a saddle's two sides in VASP, with the learned potential PET-MAD choosing the steps, 5 runs (68 atoms): 2,454 to 4,664 s each on 16 vCPUs (AMD EPYC, Intel Xeon).", "rev-vdW-DF2 relaxation of a molecule, and its single points in four functionals, in VASP, 2 runs (2 atoms): 132 to 278 s each on 16 vCPUs (AMD EPYC, Intel Xeon)."]}